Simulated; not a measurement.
{"formula": "Ta3WS8", "space_group": "Imm2", "property": "Bader charges", "method": {"name": "r²SCAN+rVV10, with Bader's analysis of the density", "program": "our DFT code", "known_error": "In our tests on over 100 crystals, our DFT code's and VASP's mean charges of an element differed by 0.01 e in the median, and by about 0.3 e at most, in perchlorates, where our DFT code's match a calculation with all the electrons."}, "notes": ["Sites are numbered by element in the order of the structure's list, and are given only where an element's atoms differ by 0.05 e or more.", "A Bader charge is not an oxidation state: in a salt it's usually smaller, and in an alloy it also counts how the atoms share the space.", "Our own script averages the atoms' charges, and gives any maximum of the density on a bond between two like atoms of a non-metal or metalloid to those atoms.", "Electrons between the atoms, as in an electride, count as an atom's unless the density has a maximum there.", "The values leave out spin–orbit coupling.", "The remaining notes are on the crystal's structure and ground state.", "The magnetic orders were compared without spin–orbit coupling, which is strong on Ta, and can change which is lowest.", "r²SCAN+rVV10 can give a metal moments that are too large, or that the real one lacks, and can choose the wrong order."], "structure": {"cell": {"a": 3.291, "b": 24.381, "c": 5.705}, "sites": [["Ta", "2a", 0, 0, 0], ["Ta", "4d", 0, 0.2499, 0.0033], ["W", "2b", 0, 0.5, 0.008], ["S", "4d", 0, 0.0622, 0.3424], ["S", "4d", 0, 0.1858, 0.6714], ["S", "4d", 0, 0.3143, 0.6717], ["S", "4d", 0, 0.4365, 0.3342]], "relaxed_in": "r²SCAN+rVV10", "starting_structure": "a calculated one from the Materials Project"}, "values": {"mean_charges_e": {"Ta": 1.86, "W": 1.46, "S": -0.88}, "charges_of_unlike_sites_e": {"S1": -0.81, "S2": -0.92, "S3": -0.92, "S4": -0.86}, "mean_basin_volumes_Å3": {"Ta": 12.4, "W": 13.5, "S": 22.3}}, "ground_state": {"method": "r²SCAN+rVV10", "program": "our DFT code", "energy_above_hull_meV_per_atom": 7, "magnetic_order": "antiferromagnetic"}, "notes_on_the_results": {"notes": ["The remaining notes are on the crystal's structure and ground state.", "Spin–orbit coupling takes the ground state's density of states at the Fermi level from 0.21 to 0.26 per eV per atom."]}, "run_times": {"this_property": ["Our DFT code, r²SCAN+rVV10 single point with Bader charges, 2 runs (24 atoms, 324 k-points, spin-polarised): 4.1 to 13 min each on 16 vCPUs (AMD EPYC)."]}}